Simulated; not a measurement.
{"formula": "CsK2Tl3F6", "space_group": "C2/m", "property": "electric field gradients and quadrupole couplings", "method": {"name": "r²SCAN", "program": "dft", "known_error": "In our tests on 74 crystals, 83 quadrupole couplings of various elements lay typically 10% from the measured ones, and within 25% four times in five, though small ones can be far off."}, "notes": ["The gradients are for atoms at rest. Vzz is the tensor's principal value of largest size. A coupling is the size of eQVzz/h, for the isotope's tabulated quadrupole moment Q (Stone, IAEA, INDC(NDS)-0833, 2021). A site's number counts its element's sites in the structure's order.", "Spin–orbit coupling is left out, which can move the gradients at and beside Tl. In our tests it moved some heavy elements' by next to nothing, and Bi's in Bi₂Se₃ by over half.", "We haven't compared a gradient at Tl1 and Tl2 with measurement, so the known error doesn't cover it.", "The remaining notes are on the crystal's structure and ground state.", "Without spin–orbit coupling, the gap in r²SCAN of a halide of Tl or Pb is typically about 10% too narrow.", "With spin–orbit coupling a gap in r²SCAN is usually too narrow, so it needn't be nearer the real one than the gap without."], "caution": "Some of these results are doubtful; see the notes after them.", "values": {"sites": {"Cs": {"Vzz_1e21_V_per_m2": -9.75, "asymmetry": 0.85, "isotope": "133Cs", "quadrupole_coupling_size_MHz": 0.809, "highest_NQR_line_MHz": 0.16}, "K": {"Vzz_1e21_V_per_m2": -1.57, "asymmetry": 0.38, "Vzz_axis": "at 17° to its shortest bond (to F)", "isotope": "39K", "quadrupole_coupling_size_MHz": 2.3, "highest_NQR_line_MHz": 1.18}, "Tl1": {"Vzz_1e21_V_per_m2": 12.3, "asymmetry": 0.27}, "Tl2": {"Vzz_1e21_V_per_m2": -11.7, "asymmetry": 0.02}, "F1": {"Vzz_1e21_V_per_m2": -1.25, "asymmetry": 0.58}, "F2": {"Vzz_1e21_V_per_m2": 2.2, "asymmetry": 0.22}, "F3": {"Vzz_1e21_V_per_m2": -0.55, "asymmetry": 0.1}}}, "structure": {"cell": {"a": 17.454, "b": 3.888, "c": 7.932, "beta": 102.95}, "sites": [["Cs", "2a", 0, 0, 0], ["K", "4i", 0.3298, 0, 0.652], ["Tl", "2c", 0, 0, 0.5], ["Tl", "4i", 0.3284, 0, 0.174], ["F", "4i", 0.1752, 0, 0.5937], ["F", "4i", 0.1844, 0, 0.1253], ["F", "4i", 0.4807, 0, 0.7235]], "relaxed_in": "r²SCAN", "starting_structure": "a calculated one from the Alexandria database"}, "ground_state": {"method": "r²SCAN", "program": "dft", "energy_above_hull_meV_per_atom": 34, "magnetic_order": "none"}, "notes_on_the_results": {"notes": ["Where the asymmetry is near 1, Vzz's sign and axis say little."]}, "run_times": {"this_property": ["r²SCAN single point with electric field gradients (12 atoms, 160 k-points): 28 s on 4 vCPUs (Intel Xeon)."]}}